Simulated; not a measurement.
{"material": "amorphous SiO₂/largely crystalline HfO₂ with an oxide layer of 50% Nd and 50% Sc, at 3.6×10¹⁴ cations/cm²", "family": "thinner and thicker dipole layers between amorphous silica and largely crystalline hafnia", "design": {"dopant": "Sc", "codopant": "Nd", "share": 50, "cations": 4}, "added_cations_1e14_per_cm2": {"Nd": 1.81, "Sc": 1.81}, "method": "Learned potentials made this structure. NEP89 quenched the two films, and PET-MAD relaxed them, and then, with every mass set to 25 u, melted the middle of the stack at 5000 K, held it at 3200 K for 4.5 ps, cooled it to 1400 K in 9 ps and then to 100 K, and relaxed it. r²SCAN in our DFT code at 500 eV (PAW, Γ point, dipole correction) then relaxed it for up to 12 steps, towards 0.12 eV/Å. Atoms tagged 0 stayed where the potentials put them, and those tagged 2 moved as one body. The undoped stacks' and crystalline oxides' values were calculated beforehand in our DFT code, with the same PAW files. A threshold shift is the vacuum step of a blank, which is the same stack with a layer of HfO₂, less this stack's. The learned potential is poor for open 4f shells, so it melted La in place of Nd, and only the DFT relaxation tells the two apart. There Nd is trivalent, with its 4f electrons held in the core, so their levels are left out of the gap. The blank's layer has as many cations as this one. What HSE06 adds to the blank is taken from a blank with eight. No cell was tested for whether bonds still join the silica to the hafnia.", "check_against_measurements": "At this dose the method failed its check. With La, Al and Y, mean shifts from the blank were 0.165 V off, where predicting no shift gives 0.166, though the three came out in the measured order. From the stack with no layer, which wasn't the check's zero, they were 0.05 V off. The measured values were interpolated or scaled from other doses, and the other elements and quantities are unchecked at this one. No measured shift was compared for Nd. Measured with Sc alone, in other stacks: −0.05 V for a whole film of its oxide, with fixed charge taken out (Adachi et al., ECS Transactions 11(4), 157, 2007).", "limits": "There is no silicon channel, gate metal or fixed charge, and the layer was put at the interface by hand. The potentials have no explicit long-range electrostatics. PET-MAD's energies favour large dipoles more than r²SCAN's do, so it probably exaggerates differences between layers. The slab's free faces can set its gap. The melt's height is fixed by an assumed volume for each oxide, which the added thickness mostly repeats.", "note": "This is one small glass. Its step scatters from glass to glass by 0.6 to 1.2 V, depending on the layer, so only the mean of many is a prediction. A state's shares are as our DFT code divides it among the atoms, and another division would give other shares.", "caution": "Some of these results are doubtful; see the notes after them.", "zero_of_the_shifts": "The blank only adds HfO₂ to HfO₂, which should shift nothing, yet its vacuum step lies 0.21 ± 0.05 V from that of the stack with no layer, for an unknown cause. So the zero of these shifts is unsure by about that much, and those from the blank were mostly more negative than the measured ones.", "threshold_shift_of_all_cells_V": {"mean": -0.239, "standard_error": 0.07, "cells": 127, "mean_from_the_stack_with_no_layer": -0.028}, "r2SCAN": {"vacuum_step_hafnia_less_silica_eV": -1.874, "slab_gap_eV": 3.833, "highest_filled_state_shares": {"O": 0.95, "Si": 0.01, "Hf": 0.02, "Sc": 0.0, "Nd": 0.02}, "lowest_empty_state_shares": {"O": 0.44, "Si": 0.0, "Hf": 0.56, "Sc": 0.0, "Nd": 0.0}, "threshold_shift_V": 1.211, "largest_force_left_eV_per_angstrom": 0.149, "dopants": {"Nd": {"effective_coordination_number": 4.61, "oxygen_bond_angstrom": 2.325, "share_of_its_oxygens_on_Si": 0.7, "share_of_its_oxygens_on_Hf": 0.5}, "Sc": {"effective_coordination_number": 4.06, "oxygen_bond_angstrom": 2.004, "share_of_its_oxygens_on_Si": 0.67, "share_of_its_oxygens_on_Hf": 0.67}}, "Si_O_Si_bridges": 41, "oxygens_on_one_Si": 15, "O_O_bonds": 0}, "structure_from_the_learned_potentials": {"cell_angstrom": [10.5, 10.5, 28.0], "elements": "O O O O O O O O O Si O O Si Si O Si Si Si O O O O O O O Si O O O O O Si O O O O O O O O O O Si Si Si O Si O O O Si O O O Si Si O O Si Si Si O Si O Si Si O O Si O Si Si O Hf O O Hf Hf Hf O O Hf Hf O O O O Hf O O O O Hf Hf Hf Hf Hf O O O O Hf Hf O O O Hf O Hf O O O Hf Hf O O Hf O O Hf O Hf O O O Hf Hf O O O O O O Hf O O O O O O O O O O O O O Sc O Sc Nd O Nd O", "tags": "0110111011010100010100100010011100100001110011011111110100010000010011112111221212211112112211111122211222221222112122222212122111112212221211111111111111", "positions_angstrom": [[2.528, 2.356, 7.864], [1.86, 5.164, 14.453], [8.542, 10.313, 10.706], [9.384, 2.866, 5.592], [1.16, 2.458, 12.804], [0.112, 4.404, 11.572], [0.116, 9.682, 16.648], [5.701, 1.542, 8.25], [4.342, 1.259, 10.349], [1.718, 8.221, 9.955], [9.777, 0.232, 5.861], [2.099, 7.261, 11.174], [1.121, 2.605, 8.638], [8.052, 1.148, 11.473], [4.651, 5.591, 5.322], [5.046, 5.304, 8.476], [5.757, 1.38, 6.637], [9.077, 9.092, 9.779], [10.267, 6.33, 7.677], [7.636, 2.997, 14.965], [6.161, 8.542, 7.979], [0.676, 4.146, 8.482], [4.379, 7.627, 15.504], [8.3, 8.687, 6.31], [2.06, 7.514, 8.462], [2.782, 2.344, 6.246], [3.645, 10.247, 12.337], [6.246, 7.569, 5.536], [6.214, 5.723, 7.444], [7.75, 8.07, 9.861], [0.07, 8.525, 10.195], [9.16, 5.236, 11.383], [2.756, 3.814, 5.558], [6.211, 10.37, 6.162], [6.812, 1.975, 10.698], [10.495, 1.789, 7.797], [9.468, 9.701, 8.316], [2.093, 6.323, 6.153], [4.251, 1.66, 6.024], [2.649, 9.591, 9.976], [1.18, 2.284, 10.211], [5.257, 9.154, 10.383], [6.706, 8.83, 6.482], [8.045, 3.649, 6.178], [4.465, 9.169, 15.965], [10.274, 2.652, 15.171], [3.29, 5.213, 6.14], [6.978, 6.192, 14.017], [9.37, 2.098, 11.44], [5.292, 6.58, 9.548], [0.917, 1.894, 14.302], [5.284, 3.864, 9.458], [7.646, 0.856, 13.009], [8.968, 4.122, 17.074], [1.117, 7.121, 7.191], [9.034, 3.661, 15.473], [1.428, 1.684, 5.597], [7.371, 4.934, 5.35], [9.78, 4.975, 8.443], [0.309, 2.787, 11.488], [6.162, 5.963, 5.839], [6.855, 2.518, 6.202], [9.676, 9.382, 6.745], [8.59, 4.231, 7.618], [10.389, 1.69, 6.165], [3.978, 10.17, 10.762], [3.717, 4.89, 7.671], [0.492, 8.458, 6.5], [6.116, 8.054, 9.509], [9.087, 5.425, 9.788], [5.513, 2.205, 9.688], [8.455, 6.424, 14.695], [3.596, 9.083, 22.678], [6.029, 8.163, 18.822], [9.336, 5.038, 14.639], [5.241, 9.284, 17.406], [1.847, 2.682, 22.248], [1.848, 7.931, 22.246], [1.64, 6.3, 18.272], [7.099, 6.642, 22.614], [3.485, 0.121, 18.959], [3.596, 5.267, 21.147], [5.347, 7.93, 22.246], [8.653, 1.365, 17.654], [6.617, 2.765, 18.722], [6.918, 10.278, 19.048], [7.295, 5.166, 19.056], [0.101, 0.018, 21.147], [3.431, 5.158, 19.117], [2.511, 8.047, 18.148], [0.095, 3.833, 22.671], [5.346, 9.398, 20.858], [2.067, 3.317, 18.858], [5.363, 4.403, 18.485], [8.864, 6.2, 18.027], [5.654, 6.143, 15.65], [3.093, 4.115, 15.384], [4.568, 5.034, 14.264], [0.098, 6.643, 22.614], [3.599, 1.393, 22.62], [1.848, 4.147, 20.856], [5.337, 1.097, 18.395], [6.747, 1.041, 14.915], [8.85, 9.402, 20.854], [1.85, 1.42, 20.666], [8.851, 6.672, 20.66], [8.847, 2.68, 22.241], [0.098, 9.085, 22.672], [8.798, 2.892, 18.751], [7.094, 3.831, 22.667], [5.344, 1.418, 20.66], [7.098, 1.392, 22.611], [8.943, 9.971, 17.852], [1.872, 9.819, 17.892], [5.347, 6.67, 20.662], [7.801, 6.421, 16.251], [5.346, 2.681, 22.241], [8.847, 4.15, 20.853], [8.853, 1.422, 20.658], [0.097, 5.266, 21.146], [1.85, 6.669, 20.663], [7.098, 0.015, 21.145], [3.94, 2.701, 18.508], [3.597, 3.834, 22.674], [3.038, 9.968, 16.075], [7.096, 5.267, 21.146], [3.597, 0.016, 21.152], [0.096, 5.201, 19.106], [2.031, 4.519, 17.172], [0.658, 0.325, 14.148], [5.543, 6.566, 17.789], [5.266, 9.968, 14.784], [1.85, 9.395, 20.854], [8.849, 7.933, 22.242], [4.918, 4.434, 16.57], [3.597, 6.642, 22.618], [0.098, 1.392, 22.618], [5.345, 4.148, 20.852], [0.308, 2.552, 18.706], [7.098, 9.083, 22.671], [9.458, 7.682, 14.502], [8.093, 10.158, 15.804], [0.137, 10.17, 19.035], [7.972, 8.049, 18.353], [5.67, 1.4, 16.543], [0.039, 6.973, 17.341], [7.919, 4.389, 11.881], [3.728, 0.638, 14.041], [2.414, 2.202, 14.962], [9.755, 9.622, 14.886], [0.985, 6.618, 13.006], [5.16, 1.975, 13.86], [6.132, 3.925, 12.925], [9.407, 6.578, 12.182]]}, "structure_after_r2SCAN": {"cell_angstrom": [10.5, 10.5, 28.0], "elements": "O O O O O O O O O Si O O Si Si O Si Si Si O O O O O O O Si O O O O O Si O O O O O O O O O O Si Si Si O Si O O O Si O O O Si Si O O Si Si Si O Si O Si Si O O Si O Si Si O Hf O O Hf Hf Hf O O Hf Hf O O O O Hf O O O O Hf Hf Hf Hf Hf O O O O Hf Hf O O O Hf O Hf O O O Hf Hf O O Hf O O Hf O Hf O O O Hf Hf O O O O O O Hf O O O O O O O O O O O O O Sc O Sc Nd O Nd O", "tags": "0110111011010100010100100010011100100001110011011111110100010000010011112111221212211112112211111122211222221222112122222212122111112212221211111111111111", "positions_angstrom": [[2.528, 2.356, 7.864], [2.204, 4.898, 14.35], [8.512, 10.234, 10.693], [9.384, 2.866, 5.592], [1.178, 2.362, 12.776], [0.065, 4.298, 11.569], [0.496, 9.508, 16.647], [5.701, 1.542, 8.25], [4.297, 1.232, 10.316], [1.7, 8.157, 9.98], [9.777, 0.232, 5.861], [2.043, 7.132, 11.165], [1.121, 2.605, 8.638], [8.032, 1.1, 11.385], [4.651, 5.591, 5.322], [5.046, 5.304, 8.476], [5.757, 1.38, 6.637], [9.07, 9.036, 9.754], [10.267, 6.33, 7.677], [7.881, 2.836, 14.93], [6.161, 8.542, 7.979], [0.676, 4.146, 8.482], [4.688, 7.459, 15.51], [8.3, 8.687, 6.31], [2.06, 7.514, 8.462], [2.782, 2.344, 6.246], [3.785, 10.203, 12.353], [6.246, 7.569, 5.536], [6.214, 5.723, 7.444], [7.751, 8.01, 9.842], [0.047, 8.456, 10.193], [9.072, 5.069, 11.337], [2.756, 3.814, 5.558], [6.211, 10.37, 6.162], [6.777, 1.889, 10.648], [10.495, 1.789, 7.797], [9.468, 9.701, 8.316], [2.093, 6.323, 6.153], [4.251, 1.66, 6.024], [2.632, 9.522, 10.067], [1.215, 2.252, 10.197], [5.275, 9.147, 10.362], [6.706, 8.83, 6.482], [8.045, 3.649, 6.178], [4.806, 8.999, 15.953], [10.492, 2.406, 15.182], [3.29, 5.213, 6.14], [7.184, 5.902, 13.845], [9.389, 1.996, 11.363], [5.269, 6.586, 9.529], [1.118, 1.714, 14.252], [5.267, 3.85, 9.425], [7.62, 0.908, 12.929], [9.282, 4.006, 16.954], [1.117, 7.121, 7.191], [9.302, 3.482, 15.384], [1.428, 1.684, 5.597], [7.371, 4.934, 5.35], [9.78, 4.975, 8.443], [0.319, 2.676, 11.471], [6.162, 5.963, 5.839], [6.855, 2.518, 6.202], [9.676, 9.382, 6.745], [8.59, 4.231, 7.618], [10.389, 1.69, 6.165], [3.997, 10.139, 10.76], [3.717, 4.89, 7.671], [0.492, 8.458, 6.5], [6.115, 8.037, 9.497], [9.219, 5.549, 9.816], [5.469, 2.198, 9.674], [8.775, 6.21, 14.208], [4.011, 9.014, 22.628], [6.469, 8.028, 18.749], [9.619, 4.776, 14.441], [5.596, 9.115, 17.381], [2.262, 2.614, 22.198], [2.262, 7.863, 22.196], [1.978, 6.128, 18.075], [7.514, 6.574, 22.565], [3.884, 0.0, 18.93], [4.011, 5.199, 21.098], [5.762, 7.862, 22.197], [9.042, 1.302, 17.64], [6.993, 2.664, 18.676], [7.334, 10.156, 18.993], [7.77, 5.041, 18.971], [0.516, -0.051, 21.097], [3.834, 5.066, 19.05], [2.786, 7.916, 18.101], [0.51, 3.764, 22.622], [5.761, 9.329, 20.808], [2.466, 3.217, 18.832], [5.763, 4.307, 18.411], [9.172, 6.086, 17.672], [5.997, 5.99, 15.544], [3.46, 3.874, 15.286], [4.863, 4.882, 14.204], [0.513, 6.575, 22.564], [4.013, 1.324, 22.57], [2.263, 4.078, 20.806], [5.718, 0.991, 18.391], [7.025, 0.826, 14.912], [9.264, 9.333, 20.804], [2.264, 1.352, 20.616], [9.265, 6.604, 20.61], [9.262, 2.612, 22.191], [0.513, 9.016, 22.622], [9.157, 2.863, 18.713], [7.509, 3.763, 22.618], [5.759, 1.35, 20.61], [7.513, 1.323, 22.561], [9.322, 9.917, 17.818], [2.243, 9.708, 17.888], [5.762, 6.601, 20.613], [8.166, 6.315, 15.927], [5.76, 2.613, 22.192], [9.261, 4.081, 20.803], [9.268, 1.353, 20.608], [0.511, 5.198, 21.096], [2.265, 6.6, 20.613], [7.512, -0.054, 21.096], [4.336, 2.588, 18.488], [4.012, 3.766, 22.624], [3.392, 9.827, 16.062], [7.511, 5.198, 21.096], [4.012, -0.052, 21.102], [0.516, 5.145, 19.035], [2.451, 4.33, 17.074], [0.926, 0.139, 14.078], [6.032, 6.422, 17.711], [5.591, 9.786, 14.754], [2.265, 9.327, 20.804], [9.263, 7.865, 22.193], [5.306, 4.287, 16.507], [4.012, 6.573, 22.568], [0.512, 1.324, 22.568], [5.76, 4.079, 20.802], [0.68, 2.514, 18.7], [7.513, 9.014, 22.621], [9.896, 7.45, 14.336], [8.49, 10.044, 15.729], [0.52, 10.103, 18.998], [8.386, 7.945, 18.174], [6.026, 1.233, 16.545], [0.417, 6.713, 17.047], [7.811, 4.182, 11.516], [3.928, 0.46, 14.107], [2.611, 2.011, 14.886], [10.161, 9.355, 14.89], [1.094, 6.167, 12.914], [5.272, 1.876, 14.064], [6.418, 3.639, 13.091], [9.234, 6.246, 12.438]]}, "notes_on_the_results": {"known_limit": "Where our DFT code holds a lanthanide's 4f shell in the core, it uses pslibrary's PAW files with an added f projector. That projector was set by agreement with VASP, so a repeat in VASP isn't wholly independent. "}, "run_times": ["melt and quench of 2 cells with the learned potential PET-MAD, 64 runs (154 atoms): 2,997 to 4,966 s each on 4 vCPUs (AMD EPYC, Intel Xeon).", "r²SCAN relaxation in our DFT code, 128 runs (154 atoms): 98 to 805 s each on 16 vCPUs (AMD EPYC, Intel Xeon).", "HSE06 single point in our DFT code, 4 runs (154 atoms): 372 to 585 s each on 16 vCPUs (AMD EPYC)."]}